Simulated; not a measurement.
{"formula": "Ag2(NO3)Br", "space_group": "Pnma", "property": "point defect", "of": {"defect": "Cl on O's site", "site": ["O", "4c", 0.2882, 0.25, 0.7102]}, "method": {"name": "r²SCAN supercell at one k-point, searched from several starting structures in PBEsol, relaxed in VASP, given its energies by single points in our DFT code, corrected for its size, and set against HSE06's band edges", "program": "VASP 6.6.1 for the supercells' structures, with our DFT code for their energies, our DFT code for the band edges and the permittivity, and pydefect 0.10.1 for the correction", "known_error": "Twenty donors' levels were 0.15 eV from measured ones on average, but the seven deeper than 0.1 eV were 0.4 off and the worst 1.4; formation energies were 0.5 eV off for Schottky and Frenkel pairs, nearly all in halides, and a like calculation of neutral oxygen vacancies was 0.8 eV off. All those tests but the oxygen vacancies' had VASP's energies for the supercells, and not our DFT code's. The cells weren't relaxed again in our DFT code, which would usually change the energies only slightly."}, "notes": ["Charges from +3 to −1 were calculated, in a supercell of 112 atoms whose images lie 12.2 Å apart. There, at one mean-value k-point, away from Γ, VASP relaxed 17 defect structures with PBEsol, and then, with r²SCAN, the best at each charge that the defect held. A relaxation stops, often at its first step in the second functional, once it is predicted to gain under 4 meV more in the first or 8 meV in the second, and that gain is counted. One that runs out of steps may have up to 50 meV left. The size correction (after Kumagai and Oba) uses a static permittivity taken as 9.4 to 9.7 by axis. In our DFT code's perturbation theory with r²SCAN a polar vibration is imaginary, at 61i cm⁻¹, so the crystal has no static permittivity of its own, and that vibration is taken as real and very soft. Of two sites it is on the one that is lowest at a charge of +1, by 0.03 eV in PBEsol. Its other charges were started only there, and on another site its levels may differ.", "The remaining notes are on the crystal's structure and ground state.", "r²SCAN puts Cu's and Ag's filled d levels too high, so such a compound's gap is typically 0.8 to 1.5 eV too narrow, and can close."], "caution": "Some of these results are doubtful; see the notes after them.", "structure": {"cell": {"a": 6.734, "b": 5.08, "c": 13.001}, "sites": [["Ag", "4c", 0.1399, 0.25, 0.2486], ["Ag", "4c", 0.2599, 0.25, 0.9733], ["N", "4c", 0.1456, 0.25, 0.6489], ["Br", "4c", 0.3885, 0.25, 0.4105], ["O", "4c", 0.2882, 0.25, 0.7102], ["O", "8d", 0.0719, 0.0363, 0.6178]], "relaxed_in": "r²SCAN", "starting_structure": "a measured one from the Crystallography Open Database"}, "values": {"host_band_gap_eV": 3.12, "stable_charges": null, "transition_levels": [{"charges": "+1/0", "above_valence_band_eV": null, "below_conduction_band_eV": null}, {"charges": "0/-1", "above_valence_band_eV": null, "below_conduction_band_eV": null}], "formation_energy_with_fermi_level_at_valence_band_top_eV": {"+1": 1.68, "0": null, "-1": 3.15}, "formation_energy_with_fermi_level_in_mid_gap_eV": null, "growth_for_these_energies": {"chemical_potentials_from_elements_at_0_K_eV": {"Cl": -1.2, "O": -0.18}, "in_equilibrium_with": ["Cl₂ gas at 1000 K and 1 bar", "solid AgO from the Materials Project", "solid Ag₂O from the Materials Project"]}}, "ground_state": {"method": "r²SCAN", "program": "our DFT code", "energy_above_hull_meV_per_atom": 0, "magnetic_order": "none"}, "notes_on_the_results": {"notes": ["By its imaginary polar vibration the perfect crystal would distort at 0 K, and these numbers are for the undistorted form.", "Aligned by the mean electrostatic potential, HSE06's valence-band top lies 0.68 eV below r²SCAN's, and its conduction-band bottom 0.43 eV above r²SCAN's, whose gap is 2.01 eV with the supercell's settings. Unless it is said below, a deep level stays put while those edges move, so its depth changes by that edge's shift.", "The formation energies and levels are from single points in our DFT code with r²SCAN, at the same k-point, on the structures that VASP relaxed: the perfect cell's and the defect's at charges of +1, 0 and −1. The elements' energies are our DFT code's too, as the chemical potentials are. The structures, the spins, the orbitals that decide which states count and the trapped hole's binding are VASP's. So are r²SCAN's own gap and band edges above.", "The level (0/−1) isn't settled: at a charge of 0, the search for a trapped hole found only one that has at most a quarter of its orbital on any one atom, and whose depth this method can't give. Such a carrier can still be a small polaron that one atom shares with its neighbours. By r²SCAN or r²SCAN+rVV10, with the self-interaction taken out, most that we examined had over two thirds of their orbital on seven atoms. Whatever that state's energy, the charges +1 and −1 cross 0.74 eV above the valence-band top and 2.38 eV below the conduction-band bottom, so the acceptor level is at least that deep. The charge of +1 may not be stable at all, since the state at a charge of 0 may lie lower.", "At a charge of +1, it has 1 N at 1.89 Å, where O had 1 N at 1.25 Å, and lies 0.3 Å off the site. At a charge of −1, it has 3 Ag at 2.53 to 2.60 Å and 3 O at 3.00 to 3.07 Å, where O had 1 N at 1.25 Å, 3 O at 2.18 to 3.13 Å and 2 Ag at 2.63 Å (of which 1 N is now 3.24 Å away), and lies 1.1 Å off the site, and one N atom has moved 1.3 Å away from the defect's site.", "By these energies the crystal can't form from Br₂, N₂ and O₂ at 1000 K and 1 bar (−1.08 eV for Br, −1.03 eV for N and −1.10 eV for O), so the growth that needs the least of those gases is taken, whether or not it is the best.", "These further numbers aren't settled. A state at a charge of 0 isn't counted, since a carrier might trap itself more deeply. If it is counted, then by r²SCAN's own states, at +1, 0 and −1, (+1/0) lies 0.42 eV above the valence-band top, and (0/−1) lies 1.06 eV above the valence-band top. At a charge of 0 the search for a trapped hole found one that is bound by 1.21 eV, but only 22% of it lies on its leading atom. The distortion that traps the hole costs 0.71 eV, so that its light would peak at 1.20 eV.", "There is only a bound on the energy at a charge of 0, so the levels on either side aren't settled, and nor is the energy in mid-gap.", "These numbers aren't settled, and are only for information. The charges that came out stable are +1 and −1. With the Fermi level at the valence-band top, the formation energy came out at 2.90 eV or less at a charge of 0. A bound isn't a run's energy, but that of the next charge with a weakly bound carrier added. Counted from the valence-band top, the runs put the level (+1/−1) at 0.74 eV. In mid-gap the formation energy came out at 1.59 eV.", "The supercell's shape and volume were held, and the strain around this Cl reaches its images, so the formation energies may be too high or too low.", "Only the nearest neighbours are listed, so longer bonds may be left out. HSE06 often makes so wide a gap too narrow, by a few tenths of an eV or, in the widest, by over 2 eV, so levels may lie further from one edge or both than is given, and one just inside the true gap may be missed. The edges' error also passes into the formation energies of charged states, and of those with a shallow or localised carrier."]}, "run_times": {"this_property": ["Our DFT code, r²SCAN single point (28 atoms, 24 k-points): 21 s on 4 vCPUs (AMD EPYC).", "Our DFT code, r²SCAN single point (28 atoms, 80 k-points): 11 s on 16 vCPUs (AMD EPYC).", "Our DFT code, HSE06 single point with band energies (28 atoms, 30 k-points, bands at 3 k-points): 4.2 min on 16 vCPUs (AMD EPYC).", "Our DFT code, r²SCAN single point with band energies (28 atoms, 64 k-points, bands at 4 k-points): 11 s on 16 vCPUs (AMD EPYC).", "Our DFT code, r²SCAN DFPT Γ-point phonons, permittivity and Born charges with their ground state (28 atoms, 32 k-points, further k-points of its own for the field's response): 2.0 min on 16 vCPUs (AMD EPYC).", "pydefect, finite-size charge corrections, 34 runs: 2 to 9 s each on 4 vCPUs, summing to 2.4 min.", "Our DFT code, r²SCAN single point, 4 runs (112 atoms, 1 k-point): from 1.8 min to 2.2 min (spin-polarised) on 4 vCPUs (Intel Xeon), summing to 7.8 min.", "Its runs, timed or not, include those on the perfect crystal, and any on an element, but not those behind its hull of competing phases."]}}